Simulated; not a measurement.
{"formula": "YTiSi2O7", "space_group": "C2", "property": "dielectric response", "method": {"name": "r²SCAN+U (U = 1.4 eV on Ti) finite displacements for the vibrations and the Born charges, by forces and Berry phases, and HSE06 perturbation theory for the electronic permittivity, at 0 K, in its magnetic order", "program": "dft", "known_error": "In our tests of this method on magnetic insulators in which HSE06 gave a value, most of them with a U, the electronic permittivity was typically 5% from the measured one (12 crystals, whose mean errors reached 10%), and the static one typically 7% (15, many measured at room temperature, whose mean errors reached 21%)."}, "notes": ["Perturbation theory here doesn't take r²SCAN with spin, so the electronic permittivity is HSE06's, on the same structure.", "The indices and the reflectance, at normal incidence, hold well below the gap and above the vibrations, and the polarisability is by Clausius and Mossotti's relation. A single permittivity is a mean over directions, and the single index and the reflectance follow from the mean electronic permittivity. The principal indices are listed lowest first, and the birefringence is their spread.", "Tensors have x along a and y in the plane of a and b, and a Born tensor is that of the atom at its site's listed position, with a row for each direction of the field. An element's sites are numbered in the structure's order.", "The listed frequencies are harmonic, at Γ and transverse, with each degenerate set given once. Stability away from Γ wasn't calculated.", "The static permittivity is for a cell that keeps its shape, so it leaves out any part from a piezoelectric strain.", "The remaining notes are on the crystal's structure and ground state.", "r²SCAN+U can choose the wrong magnetic order, or give one to a crystal that really has none.", "A U can give moments to a compound with one d electron that really has none, as it does the metal SrVO₃, and VO₂, whose ions really pair."], "caution": "The crystal's structure or ground state is in some doubt; see the notes after the results.", "values": {"static_permittivity": 9.73, "electronic_permittivity": 3.21, "ionic_permittivity": 6.52, "refractive_index": 1.79, "principal_refractive_indices": [1.764, 1.792, 1.817], "birefringence": 0.053, "reflectance_below_the_gap": 0.08, "electronic_polarisability_Å3_per_formula_unit": 13.2, "static_permittivity_tensor": [[10.3, 0, -0.9], [0, 8.92, 0], [-0.9, 0, 10.0]], "electronic_permittivity_tensor": [[3.3, 0, 0.01], [0, 3.21, 0], [0.01, 0, 3.11]], "born_charges_e": [{"site": "Y", "mean": 3.75, "tensor": [[4.06, 0, 0.29], [0, 3.94, 0], [0.22, 0, 3.27]]}, {"site": "Ti", "mean": 3.7, "tensor": [[4.17, 0, -0.23], [0, 3.57, 0], [-0.14, 0, 3.38]]}, {"site": "Si", "mean": 3.57, "tensor": [[3.54, -0.02, -0.06], [0.02, 3.41, -0.08], [-0.14, -0.03, 3.78]]}, {"site": "O1", "mean": -2.02, "tensor": [[-3.09, 0, 0.53], [0, -1.4, 0], [0.52, 0, -1.56]]}, {"site": "O2", "mean": -2.08, "tensor": [[-1.67, 0.02, -0.62], [-0.03, -2.04, -0.01], [-0.63, 0, -2.54]]}, {"site": "O3", "mean": -2.06, "tensor": [[-1.94, 0.28, 0], [0.3, -2.38, 0.85], [-0.03, 0.8, -1.87]]}, {"site": "O4", "mean": -2.15, "tensor": [[-2.5, -0.01, 0.38], [0.03, -2.03, 0.63], [0.5, 0.63, -1.92]]}], "infrared_active_frequencies_cm-1": [125, 173, 175, 194, 201, 217, 252, 277, 289, 320, 339, 379, 383, 384, 396, 441, 477, 478, 504, 519, 565, 576, 665, 840, 875, 920, 931, 938, 960, 1043], "permittivity_that_each_adds": [0.5, 0.07, 0.54, 0.0, 0.39, 0.27, 0.02, 1.36, 0.1, 0.42, 0.66, 0.24, 0.08, 0.06, 0.02, 0.06, 0.37, 0.0, 0.06, 0.09, 0.3, 0.05, 0.0, 0.16, 0.28, 0.1, 0.22, 0.04, 0.0, 0.08], "other_optical_frequencies_cm-1": [], "highest_polar_longitudinal_frequency_cm-1": 1107}, "structure": {"cell": {"a": 6.653, "b": 8.604, "c": 4.641, "beta": 100.57}, "sites": [["Y", "2a", 0, 0, 0], ["Ti", "2a", 0, 0.614, 0], ["Si", "4c", 0.2206, 0.293, 0.4142], ["O", "2b", 0, 0.2433, 0.5], ["O", "4c", 0.1187, 0.8003, 0.2797], ["O", "4c", 0.2104, 0.453, 0.228], ["O", "4c", 0.2354, 0.6463, 0.791]], "relaxed_in": "r²SCAN+U (U = 1.4 eV on Ti)", "starting_structure": "a calculated one from the Alexandria database"}, "ground_state": {"method": "r²SCAN+U", "program": "dft", "energy_above_hull_meV_per_atom": 0, "magnetic_order": "ferromagnetic", "kind_of_order_is_decided_in_this_method": false}, "notes_on_the_results": {"notes": ["Of the 6.52 that the ions add to the mean permittivity, 1.36 comes from the vibration at 277 cm⁻¹ (kinetic energy 49% O and 46% Ti), 0.66 from that at 339 cm⁻¹ (55% O and 26% Ti) and 0.54 from that at 175 cm⁻¹ (55% O and 37% Y). The lowest vibration that adds 0.1 or more is at 125 cm⁻¹ (62% Y, 22% Ti and 13% O), and adds 0.50. The polar vibrations' mean frequency, weighted by what each adds and taken over inverse squares, is 251 cm⁻¹.", "The lowest optical vibration's kinetic energy is 62% Y, 22% Ti and 13% O, and the highest one's 87% O and 13% Si.", "For comparison, the crystal was relaxed again and calculated wholly in PBEsol, with a U of 4 eV on Ti. Its volume there is 0.1% larger. Its gap on the k-mesh is then 3.20 eV. That gives a mean electronic permittivity of 3.52 and a static one of 10.1, with the lowest vibration at 125 cm⁻¹. That relaxation, and any run in PBEsol with phonons or Berry phases, count in this record's times, but not in its values.", "The remaining notes are on the crystal's structure and ground state.", "The magnetic order is undecided, since the lowest states are too close to rank with confidence.", "The gap depends on the order: in r²SCAN+U and on the same k-points, another state, with opposed spins and no net moment, has a gap that is 0.08 eV wider."]}, "run_times": {"this_property": ["r²SCAN+U finite-difference Γ-point phonons with their ground state (11 atoms, 120 k-points, spin-polarised): 6.0 min on 16 vCPUs (Intel Xeon).", "r²SCAN+U single point with Berry-phase polarisation, 34 runs (11 atoms, 252 k-points, spin-polarised): 12 to 42 s each on 16 vCPUs (Intel Xeon), summing to 16 min.", "HSE06 single point (11 atoms, 36 k-points, spin-polarised): 68 s on 16 vCPUs (Intel Xeon).", "HSE06 DFPT permittivity and Born charges with their ground state (11 atoms, 36 k-points, further k-points of its own for the field's response, spin-polarised): 3.4 min on 16 vCPUs (Intel Xeon).", "PBEsol+U single point, 5 runs (11 atoms, spin-polarised): from 14 s (48 k-points, light settings) to 46 s (324 k-points) on 4 vCPUs (Intel Xeon), summing to 1.8 min.", "PBEsol+U search for the lowest filling of the orbitals, 2 runs (11 atoms, 24 k-points, spin-polarised, light settings): 10 to 39 s each on 4 vCPUs (Intel Xeon).", "PBEsol+U relaxation (11 atoms, 75 k-points, spin-polarised, 6 steps): 31 s on 4 vCPUs (Intel Xeon).", "PBEsol+U single point with band energies, 2 runs (11 atoms, 324 k-points, spin-polarised): 16 s (bands at 44 k-points) and 30 s (bands at 146 k-points) on 16 vCPUs (Intel Xeon).", "PBEsol+U DFPT Γ-point phonons, permittivity and Born charges with their ground state (11 atoms, 75 k-points, further k-points of its own for the field's response, spin-polarised): 64 s on 16 vCPUs (Intel Xeon).", "Together these used 7.8 vCPU-hours."]}}